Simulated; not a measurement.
{"formula": "AlCl3", "space_group": "C2/m", "property": "one free layer's structure and bands, and the energy to peel it off the crystal", "method": {"name": "r²SCAN+rVV10, with HSE06 for the gap that is marked so", "program": "dft", "known_error": "In our tests its exfoliation energies lay within the wide scatter of measurements for three crystals and 35% under the one measurement for a fourth, the gaps of 11 monolayers were on average a fifth narrower than tunnelling spectra give on a substrate (which itself narrows them), and the ionisation energies of three dichalcogenides were within 0.15 eV of the usual values on a substrate, so that with the narrow gaps their affinities came out 0.4 to 0.6 eV too large, while wide-gap BN's ionisation energy was 1.5 eV too small. Those tests were all without HSE06."}, "notes": ["The layer's values leave out spin–orbit coupling.", "The shortest contact between the crystal's layers is Cl–Cl.", "The layer was relaxed with about 14 Å of vacuum between its images, keeping its symmetry, and wasn't tested for distortions or unstable vibrations. Its cell is converged to about 0.3% by its stress, with any steps made between relaxations in fixed cells.", "The space group and the ground state are the bulk crystal's, as are the sizes of the errors in the later notes, though their warnings about the method hold for the layer too.", "The remaining notes are on the crystal's structure and ground state.", "The gap of a halide in r²SCAN+rVV10 is typically 25 to 35% too narrow, by our tests."], "caution": "Some of these results are doubtful; see the notes after them.", "values": {"exfoliation_energy_meV_per_Å2": 12.1, "exfoliation_energy_meV_per_atom": 46, "layer_band_gap_eV": 6.29, "layer_gap_is_direct": true, "layer_valence_top_at": "M", "layer_conduction_bottom_at": "M", "layer_band_gap_hse06_eV": 7.08, "layer_ionisation_energy_eV": 8.28, "layer_electron_affinity_eV": 1.99, "layer_magnetic_order": "none", "layer_thickness_between_outermost_nuclei_Å": 2.65, "layer_strain_when_freed_percent": 0.0, "layer_spacing_in_the_crystal_Å": 5.81, "shortest_contact_between_layers_Å": 3.65}, "structure": {"free_layer": {"layer_group_in_its_standard_setting": "p-31m", "cell": {"a": 5.922, "b": 5.922, "gamma": 120.0}, "columns": ["element", "x", "y", "height_Å"], "atoms": [["Al", 0.3333, 0.6667, 0.0], ["Al", 0.6667, 0.3333, 0.0], ["Cl", 0.0, 0.6426, -1.326], ["Cl", 0.3574, 0.3574, -1.326], ["Cl", 0.6426, 0.0, -1.326], ["Cl", 0.0, 0.3574, 1.326], ["Cl", 0.3574, 0.0, 1.326], ["Cl", 0.6426, 0.6426, 1.326]], "relaxed_in": "r²SCAN+rVV10"}, "bulk_crystal": {"cell": {"a": 5.924, "b": 10.254, "c": 6.12, "beta": 108.36}, "sites": [["Al", "4g", 0, 0.1665, 0], ["Cl", "4i", 0.2165, 0, 0.2294], ["Cl", "8j", 0.2478, 0.1783, 0.7727]], "relaxed_in": "r²SCAN+rVV10", "starting_structure": "a measured one from the Crystallography Open Database"}}, "ground_state": {"method": "r²SCAN+rVV10", "program": "dft", "energy_above_hull_meV_per_atom": 0, "magnetic_order": "none"}, "notes_on_the_results": {"notes": ["Where the edges lie is less sure than the gap, since other valleys may come close.", "In HSE06, by the DFT code, at the same positions and without spin–orbit coupling, the layer's gap is 7.08 eV, direct or nearly so. The crystal's gap in HSE06 is 6.58 eV."]}, "run_times": {"this_property": ["r²SCAN+rVV10 single point, 9 runs (8 atoms): from 4 s to 9 s (both of those: 80 k-points) on 4 vCPUs (AMD EPYC), summing to 55 s.", "r²SCAN+rVV10 relaxation in a fixed cell, 2 runs (8 atoms, 16 k-points, cell with vacuum): 11 s (3 steps) and 12 s (4 steps) on 4 vCPUs (AMD EPYC).", "r²SCAN+rVV10 single point with band energies, 2 runs (8 atoms, 16 k-points, cell with vacuum): 8 s (bands at 33 k-points) and 9 s (bands at 18 k-points) on 4 vCPUs (AMD EPYC).", "HSE06 single point with band energies, 2 runs (8 atoms): 13 s (30 k-points, bands at 4 k-points) and 15 s (12 k-points, bands at 3 k-points, cell with vacuum) on 16 vCPUs.", "Together these used 14 vCPU-minutes."]}}